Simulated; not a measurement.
{"subject": "Diffusion of one Au adatom on Ag(110)", "series": ["Adatoms on Ag(110), in which the adatom changes", "Au adatoms on metals' fcc (110) faces, in which the substrate's metal changes"], "substrate": "The cell has Ag₈₄ and one adatom, in 11.53 × 12.23 Å at 90°, and is 24.1 Å high. It was cut from the fcc crystal (a = 4.077 Å in r²SCAN+rVV10), with close-packed rows along x, and its lowest 36 atoms are held. The clean slab was relaxed in each semilocal method, also from one random shake, which found nothing lower by over 0.02 eV. No other reconstruction was tried, whatever the real face does.", "method": {"r²SCAN+rVV10": "Plane-wave PAW in the DFT code, with a cutoff of 450 eV (the middle of a smooth one), 3 × 3 k-points centred on Γ, Gaussian smearing of 0.15 eV extrapolated to zero, and a dipole correction. Sites and saddles were run without spin, unless a test of each found a lower magnetic state. Each site and saddle is converged to 0.03 eV/Å on DFT's own forces, and each saddle's DFT curvature along its path is negative or nearly zero, unless a doubt says otherwise. Forces had an SCF tolerance of 1e-6 eV an atom, which is looser than the default. Each energy had the default, and the program's search for lower electronic states.", "PBEsol": "Converged in the same way at its own lattice constant (-0.6%), with a cutoff of 420 eV. Its points began at r²SCAN+rVV10's, and it had no search of its own for other sites or paths.", "RPBE": "Converged in the same way at its own lattice constant (+3.3%), with a cutoff of 420 eV. Its points began at r²SCAN+rVV10's, and it had no search of its own for other sites or paths.", "search": "The learned potential PET-MAD-S v1.6.0, corrected to this case's 19 r²SCAN+rVV10 points, proposed the structures. From 7 unlike places it found 1 site and traced 2 paths between sites, and 2 exchanges with one surface atom, of which DFT followed the lowest if it came within about 0.6 eV of the hops. Every energy here is DFT's, but which sites a saddle joins, and the stability of each point in other directions, rest on that corrected potential.", "left_out": "The energies have no zero-point or thermal part, and no spin–orbit coupling. The cell is neutral, and the surface has no defects but those named."}, "known_errors": ["Against 87 measured barriers on flat faces, mostly of metals, r²SCAN+rVV10's median error is 26% (0.08 eV), more often too high than too low, which misses our mark of 20%. Between cases that share an adatom or a substrate and differ by over 0.1 eV, it has the right order in 169 of 186 pairs, with a mean error of 47% of the mean difference. The measurements have errors too, and those of different laboratories sometimes differ severalfold. On the 67 that all three have, the median errors are 25% in r²SCAN+rVV10, 26% in PBEsol and 19% in RPBE.", "Against 26 measured adsorption energies of metal atoms, nearly all on metals, r²SCAN+rVV10's median error is 26% (0.53 eV; always guessing the measured median gives 15%), and it binds too strongly in 21. That misses our mark of 10%.", "A harder search from other starts, begun on another potential, was made for 24 random cases of this sort. It changed none of 31 barriers by over 0.03 eV, and 2 more had a value in only one of the searches. Rearranged structures are only met by chance, and it met one over 0.1 eV below the usual search's lowest in 1 of those cases. In one its lowest site was 1.6 eV (20%) higher.", "In 15 random cases on flat metals, two more layers with a finer k-mesh and more vacuum changed barriers by a mean of 0.01 eV (2% of their mean size) and at most 0.03 eV, and adsorption energies by a mean of 0.04 eV (1% or less of their mean size) and at most 0.14 eV. In 1 case the larger cell gave no barrier. In one more the two cells' lowest sites were unlike structures, 2.8 eV apart.", "In 11 random cases on flat metals, a wider cell changed barriers by a mean of 0.01 eV (3% of their mean size) and at most 0.07 eV, and adsorption energies by a mean of 0.04 eV (1% of their mean size) and at most 0.11 eV. In one more the two cells' lowest sites were unlike structures, 1.1 eV apart."], "meanings": "An adsorption energy is from the clean slab and the free atom, and is negative where the atom binds. A barrier for hopping is the highest saddle on the lowest route that was found from the adatom's lowest site to a copy of it, less that site's energy. A structure counts as rearranged, and not as a site, if an atom of the slab has left its place, or if the adatom lies over 2 Å below where it would touch the slab from above (by covalent radii). In an exchange the adatom takes a surface atom's place, and that atom becomes the adatom. Its barrier also counts from the lowest site.", "energies_eV": {"barrier for hopping, in the easiest direction": {"r²SCAN+rVV10": 0.377, "PBEsol": 0.411, "RPBE": 0.307}, "barrier for hopping, in any other direction": {"r²SCAN+rVV10": 1.132, "PBEsol": 1.139, "RPBE": 0.706}, "barrier for exchange with a surface atom": {"r²SCAN+rVV10": 0.276, "PBEsol": 0.322, "RPBE": 0.242}, "adsorption energy": {"r²SCAN+rVV10": -3.724, "PBEsol": -3.587, "RPBE": -2.517}}, "agreement_between_methods": ["The barrier for hopping spans 0.104 eV among these 3 methods, or 28% of their mean size.", "The adsorption energy spans 1.207 eV among these 3 methods, or 37% of their mean size.", "Of the easiest hop and exchange, exchange is lower in r²SCAN+rVV10, PBEsol and RPBE.", "They agree on the sign of each energy that more than one of them gives."], "rates_per_second": {"about": "At 25, 100, 250 and 400 °C, for crossing one copy of that saddle from the site that its barrier counts from, by transition-state theory with no tunnelling or recrossing. Every method takes r²SCAN+rVV10's prefactors, which treat the adatom alone, on a held slab, as a quantum harmonic oscillator. The prefactors haven't been checked against measurements, and an error of 0.1 eV in a barrier changes a rate 49-fold at 25 °C and 5.6-fold at 400 °C.", "hopping, in the easiest direction": {"prefactor": "1.4e12, 1.4e12, 1.4e12, 1.4e12 (from vibrations of 1.7, 2.5 and 2.8 THz at the site, and 2.6 and 3.2 THz across the saddle)", "r²SCAN+rVV10": "6.1e5, 1.2e7, 3.4e8, 2.2e9", "PBEsol": "1.6e5, 4.0e6, 1.6e8, 1.2e9", "RPBE": "9.3e6, 1.0e8, 1.6e9, 7.2e9", "fastest_over_slowest": "57, 25, 10, 6"}, "hopping, in any other direction": {"prefactor": "2.0e12, 2.0e12, 2.0e12, 2.0e12 (from vibrations of 1.7, 2.5 and 2.8 THz at the site, and 2.0 and 3.1 THz across the saddle)", "r²SCAN+rVV10": "1.5e-7, 1.0e-3, 2.5e1, 6.6e3", "PBEsol": "1.1e-7, 8.2e-4, 2.1e1, 5.9e3", "RPBE": "2.3e0, 5.8e2, 3.1e5, 1.0e7", "fastest_over_slowest": "2.1e7, 7.0e5, 1.5e4, 1.7e3"}, "exchange with a surface atom": {"prefactor": "1.4e12, 1.4e12, 1.4e12, 1.4e12 (assumed to be that for hopping in the easiest direction, so these rates may be tenfold off or more)", "r²SCAN+rVV10": "3.1e7, 2.7e8, 3.2e9, 1.2e10", "PBEsol": "5.2e6, 6.4e7, 1.1e9, 5.6e9", "RPBE": "1.2e8, 7.7e8, 6.7e9, 2.2e10", "fastest_over_slowest": "23, 12, 5.9, 4"}}, "routes_in_r²SCAN+rVV10": {"barrier for hopping, in the easiest direction": "The route runs along the close-packed rows. On the corrected potential the route has 1 move, of 2.9 Å, and advances by (-2.9, 0.0) Å.", "barrier for hopping, in any other direction": "The route runs across the close-packed rows. On the corrected potential the route has 1 move, of 4.1 Å, and advances by (0.0, -4.1) Å.", "barrier for exchange with a surface atom": "On the corrected potential the Ag atom that is pushed out ends 4.9 Å from where the adatom was, across the close-packed rows."}, "sites_and_saddles_in_r²SCAN+rVV10": {"lowest site": {"place": "a hollow of the trough", "nearest_neighbours_A": "1 Ag at 2.69, 4 Ag at 2.78", "height_over_the_clean_slab's_outermost_atom_A": 1.21, "most_displaced_atom_of_the_slab": "Ag, by 0.15 Å", "adatom's_Bader_charge_e": -0.35, "adatom's_Hirshfeld_moment_muB": 0.0, "change_in_the_work_function_eV": 0.1, "atoms_around_the_adatom_A": "Au 0.00 0.00 0.00; Ag 0.00 0.00 -2.69; Ag -1.46 2.06 -1.17; Ag -1.46 -2.06 -1.17; Ag 1.46 2.06 -1.17; Ag 1.46 -2.06 -1.17; Ag -2.89 0.00 -2.55; Ag 2.89 0.00 -2.55"}, "saddle of the hop in the easiest direction": {"energy_over_the_lowest_site_eV": 0.377, "place": "a long bridge, in the trough", "nearest_neighbours_A": "2 Ag at 2.64, 2 Ag at 2.81", "height_over_the_clean_slab's_outermost_atom_A": 1.13, "most_displaced_atom_of_the_slab": "Ag, by 0.38 Å", "adatom's_Bader_charge_e": -0.36, "adatom's_Hirshfeld_moment_muB": 0.0, "change_in_the_work_function_eV": 0.08, "adatom's_rough_share_of_the_motion_along_the_path": 0.8, "atoms_around_the_adatom_A": "Au 0.00 0.00 0.00; Ag 0.00 -2.41 -1.07; Ag 0.00 2.41 -1.07; Ag -1.42 0.00 -2.42; Ag 1.42 0.00 -2.42; Ag -2.85 -2.06 -1.11; Ag 2.85 -2.06 -1.11; Ag -2.85 2.06 -1.11; Ag 2.85 2.06 -1.11"}, "saddle of the hop in another direction": {"energy_over_the_lowest_site_eV": 1.132, "place": "a short bridge, on a row", "nearest_neighbours_A": "2 Ag at 2.63", "height_over_the_clean_slab's_outermost_atom_A": 2.22, "most_displaced_atom_of_the_slab": "Ag, by 0.07 Å", "adatom's_Bader_charge_e": -0.37, "adatom's_Hirshfeld_moment_muB": 0.0, "change_in_the_work_function_eV": 0.29, "adatom's_rough_share_of_the_motion_along_the_path": 0.99, "atoms_around_the_adatom_A": "Au 0.00 0.00 0.00; Ag -1.49 0.00 -2.17; Ag 1.49 0.00 -2.17; Ag 0.00 2.03 -3.55; Ag 0.00 -2.04 -3.55; Ag -1.44 4.06 -2.22; Ag 1.44 4.06 -2.22; Ag -1.44 -4.07 -2.22; Ag 1.44 -4.07 -2.22; Ag -4.34 0.00 -2.23; Ag 4.34 0.00 -2.23"}, "saddle of the exchange": {"energy_over_the_lowest_site_eV": 0.276, "nearest_neighbours_A": "1 Ag at 2.66, 1 Ag at 2.69, 1 Ag at 2.74, 1 Ag at 2.87, 1 Ag at 2.91", "height_over_the_clean_slab's_outermost_atom_A": 0.92, "most_displaced_atom_of_the_slab": "Ag, by 1.10 Å, with its neighbours 1 Au at 2.69, 1 Ag at 2.70, 1 Ag at 2.73, 1 Ag at 2.94, 1 Ag at 3.01, 1 Ag at 3.05 Å", "adatom's_Bader_charge_e": -0.37, "adatom's_Hirshfeld_moment_muB": 0.0, "change_in_the_work_function_eV": 0.09, "adatom's_rough_share_of_the_motion_along_the_path": 0.49, "atoms_around_the_adatom_A": "Au 0.00 0.00 0.00; Ag 0.96 0.43 -2.45; Ag -0.60 -2.59 -0.38; Ag -0.56 2.53 -0.88; Ag 2.20 -1.62 -0.88; Ag -1.92 0.35 -2.16; Ag 2.30 2.37 -0.90; Ag -3.35 -1.71 -0.89; Ag -0.53 -1.66 -3.70"}, "end of the exchange": {"nearest_neighbours_A": "1 Ag at 2.77, 1 Ag at 2.80, 1 Ag at 2.82, 2 Ag at 2.84, 1 Ag at 2.85, 1 Ag at 2.89, 1 Ag at 2.92", "height_over_the_clean_slab's_outermost_atom_A": -0.02, "most_displaced_atom_of_the_slab": "Ag, by 2.74 Å, with its neighbours 1 Ag at 2.70, 1 Au at 2.77, 1 Ag at 2.78, 2 Ag at 2.82 Å", "place": "in the place of the atom that it pushed out", "adatom's_Bader_charge_e": -0.38, "adatom's_Hirshfeld_moment_muB": 0.0, "change_in_the_work_function_eV": -0.02, "atoms_around_the_adatom_A": "Au 0.00 0.00 0.00; Ag -1.37 -2.06 1.25; Ag 1.43 2.02 -1.30; Ag -1.45 2.03 -1.31; Ag 0.00 -0.01 -2.84; Ag 1.43 -2.08 -1.30; Ag 2.85 -0.02 0.04; Ag -2.88 -0.02 0.05; Ag -1.46 -2.08 -1.44; Ag 2.88 -0.03 -2.80; Ag -2.90 -0.01 -2.81; Ag -0.01 4.07 0.02; Ag 0.00 -4.16 0.04"}}, "clean_surface": {"work_function_eV": {"r²SCAN+rVV10": 4.19, "PBEsol": 4.29, "RPBE": 3.98}, "top_layer's_d_band_centre_from_the_Fermi_level_eV": {"r²SCAN+rVV10": {"Ag": -4.32}}}, "free_atom": {"moment_muB": {"r²SCAN+rVV10": 1.0, "PBEsol": 1.0, "RPBE": 1.0}}, "run_times": ["r²SCAN+rVV10 relaxation of a bulk metal in the DFT code (1 atoms): 8 s on 8 vCPUs (AMD EPYC).", "r²SCAN+rVV10 relaxation of a clean slab (84 atoms): 518 s on 16 vCPUs (AMD EPYC).", "search for sites and paths on the learned potential PET-MAD-S v1.6.0 (85 atoms): 194 s on 8 vCPUs (AMD EPYC).", "r²SCAN+rVV10 single points that steer the search in the DFT code, 3 runs (85 atoms): 12 to 18 s each on one H100.", "search for sites and paths on the learned potential PET-MAD-S v1.6.0, corrected to the DFT points so far, 2 runs (85 atoms): 253 to 332 s each on 8 vCPUs (AMD EPYC, Intel Xeon).", "r²SCAN+rVV10 points that settle a minimum, and its search for lower states, in the DFT code, 2 runs (85 atoms): 45 to 52 s each on one H100.", "r²SCAN+rVV10 points that settle a saddle, and its search for lower states, in the DFT code, 4 runs (85 atoms): 44 to 58 s each on one H100.", "r²SCAN+rVV10 single point of a clean slab, with the search for lower states, in the DFT code (84 atoms): 584 s on 16 vCPUs (AMD EPYC).", "r²SCAN+rVV10 states of a free atom in the DFT code (1 atoms): 21 s on 8 vCPUs (AMD EPYC).", "r²SCAN+rVV10 single points for the adatom's vibrations in the DFT code, 3 runs (85 atoms): 26 to 32 s each on one H100.", "PBEsol relaxation of a bulk metal in the DFT code (1 atoms): 8 s on 8 vCPUs (AMD EPYC).", "PBEsol relaxation of a clean slab, 2 runs (84 atoms): 24 to 316 s each on 16 vCPUs (AMD EPYC).", "PBEsol single point of a clean slab, with the search for lower states, in the DFT code (84 atoms): 492 s on 16 vCPUs (AMD EPYC).", "PBEsol states of a free atom in the DFT code (1 atoms): 10 s on 8 vCPUs (AMD EPYC).", "PBEsol points that settle a minimum, and its search for lower states, in the DFT code (85 atoms): 30 s on one H100.", "PBEsol points that settle a saddle, and its search for lower states, in the DFT code, 4 runs (85 atoms): 33 to 47 s each on one H100.", "RPBE relaxation of a bulk metal in the DFT code (1 atoms): 8 s on 8 vCPUs (AMD EPYC).", "RPBE relaxation of a clean slab, 2 runs (84 atoms): 24 to 328 s each on 16 vCPUs (AMD EPYC).", "RPBE single point of a clean slab, with the search for lower states, in the DFT code (84 atoms): 362 s on 16 vCPUs (AMD EPYC).", "RPBE states of a free atom in the DFT code (1 atoms): 9 s on 8 vCPUs (AMD EPYC).", "RPBE points that settle a minimum, and its search for lower states, in the DFT code (85 atoms): 40 s on one H100.", "RPBE points that settle a saddle, and its search for lower states, in the DFT code, 4 runs (85 atoms): 31 to 43 s each on one H100."]}